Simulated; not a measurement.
{"formula": "Cu2ZnO4", "space_group": "I4_1/a", "property": "Bader charges", "method": {"name": "r²SCAN, with Bader's analysis of the density", "program": "our DFT code", "known_error": "In our tests on over 100 crystals, our DFT code's and VASP's mean charges of an element differed by 0.01 e in the median, and by about 0.3 e at most, in perchlorates, where our DFT code's match a calculation with all the electrons."}, "notes": ["A Bader charge is not an oxidation state: in a salt it's usually smaller, and in an alloy it also counts how the atoms share the space.", "Our own script averages the atoms' charges, and gives any maximum of the density on a bond between two like atoms of a non-metal or metalloid to those atoms.", "The remaining notes are on the crystal's structure and ground state.", "The gap of an oxide of Zn, Cd, In or tetravalent Sn in r²SCAN is often half the real one."], "values": {"mean_charges_e": {"Cu": 1.24, "Zn": 1.42, "O": -0.98}, "mean_basin_volumes_Å3": {"Cu": 8.4, "Zn": 8.9, "O": 10.5}}, "structure": {"origin_choice": 2, "cell": {"a": 5.338, "c": 9.486}, "sites": [["Cu", "8c", 0, 0, 0], ["Zn", "4b", 0, 0.25, 0.625], ["O", "16f", 0.1661, 0.0462, 0.8327]], "relaxed_in": "r²SCAN", "starting_structure": "a calculated one from the Materials Project"}, "ground_state": {"method": "r²SCAN", "program": "our DFT code", "energy_above_hull_meV_per_atom": 71, "magnetic_order": "none"}, "notes_on_the_results": {"notes": ["The remaining notes are on the crystal's structure and ground state.", "The crystal lies 71 meV per atom above another structure of this formula, one from the Materials Project in space group Fd-3m."]}, "run_times": {"this_property": ["Our DFT code, r²SCAN single point with Bader charges (14 atoms, 300 k-points): 22 s on 4 vCPUs (AMD EPYC)."]}}